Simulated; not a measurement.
{"material": "GaN with Mg on 25% of the cation sites and Hf on 25% of the cation sites, stress-free", "series": ["GaN with 12 Mg on cation sites and 12 X on cation sites, in a cell of 48 formula units, stress-free: the element X changes", "GaN with n Mg on cation sites and n Hf on cation sites, in a cell of 48 formula units, stress-free: the number n changes", "GaN with 12 X on cation sites and 12 Hf on cation sites, in a cell of 48 formula units, stress-free: the element X changes"], "method": "Plane-wave PAW DFT in our DFT code, with static nuclei, in a neutral periodic cell of 48 formula units, Ga24Mg12Hf12N48. Structures were searched with the learned potential PET-MAD, which also proposed the steps, and relaxed on r²SCAN+rVV10's forces at the k-point (¼, ¼, ¼). Values in r²SCAN, PBEsol and LDA are each relaxed again in that functional, on its own lattice, and HSE06's are single points on the r²SCAN+rVV10 structures. Energies, gaps and charges are taken on four k-points that include Γ, after a search for lower electronic states, which also tries spin in the main method, and in the others if the gap is narrow. A gap is between the last filled and the first empty level there, a defect's included. The smooth cutoff is centred at 570 eV, or 510 eV in HSE06. The cell's size and c/a are free, and it keeps its hexagonal or cubic shape. The cations are in one fixed quasi-random arrangement. Coordinations are Hoppe's effective ones, with their weighted bond lengths. The layered structure is the wurtzite's own cell, relaxed with each column's mean buckling held at zero, so it needn't be a minimum. Rock salt and zinc blende have a quasi-random arrangement of their own. Two cells' levels are lined up by the mean electrostatic potential at their N atoms. There is no vibrational, surface or interface energy.", "known_errors": ["The checks against measurements give mean differences, for r²SCAN+rVV10 unless another method is named. Our marks were set beforehand. A value's is in brackets, and changes between compositions or stresses have to be within 50% of their size, with 80% going the right way.", "The lattice constant a, against AlScN and GaScN films: 0.8% off on 13 values (mark 1%); the changes are 31% off; 9 of 9 go the right way. This met our marks.", "The ratio c/a, against AlScN, AlBN, GaScN and ZnMgO films: 0.9% off on 20 values (mark 1.5%); the changes are 33% off; 12 of 12 go the right way. This met our marks.", "The HSE06 gap, against AlScN, AlBN, AlYN and ZnMgO films: 12% off on 13 values (mark 10%); the changes are 39% off; 7 of 8 go the right way. This missed our marks.", "The dopant's share past which rock salt is lower than wurtzite, against where it first appears in films: 33% off on 4 values (mark 25%). This missed our marks. It's 49% against 35 to 40% in AlScN, 37% against 58% in ZnMgO, and 19% against 30% in AlCrN.", "Other dopants weren't checked, nor the effects of vacancies or strain.", "VASP's r²SCAN+rVV10 differs by 1% on 7 energies (of 339 meV per formula unit on average).", "In undoped crystals, on 33 energies (of 350 meV per formula unit on average), the differences from the RPA are 3% for r²SCAN+rVV10, 5% for r²SCAN, 9% for PBEsol, 6% for LDA and 4% for HSE06.", "A doped cell's stress-free phases are searched twice, the second time harder. So a lower form may remain.", "Another quasi-random arrangement of the dopants changed 36 energies between phases by 5% on average, and 27 meV per formula unit at most."], "energy_over_the_wurtzite_phase_meV_per_formula_unit": {"layered hexagonal (held flat)": {"r²SCAN+rVV10": 115.2, "r²SCAN": 126.4, "PBEsol": 102.2, "LDA": 100.6, "HSE06": 121.4, "methods_agree_on_the_sign": "yes"}, "rock salt": {"r²SCAN+rVV10": 179.7, "r²SCAN": 234.1, "PBEsol": 161.2, "LDA": 152.0, "HSE06": 227.4, "methods_agree_on_the_sign": "yes"}, "zinc blende": {"r²SCAN+rVV10": 57.5, "r²SCAN": 56.5, "PBEsol": 52.1, "LDA": 52.9, "HSE06": 63.1, "methods_agree_on_the_sign": "yes"}}, "lowest_of_these": {"r²SCAN+rVV10": "wurtzite", "r²SCAN": "wurtzite", "PBEsol": "wurtzite", "LDA": "wurtzite", "HSE06": "wurtzite"}, "changes": {"from": "GaN, stress-free", "the layered hexagonal (held flat) phase's energy over the wurtzite phase's, in meV per formula unit": {"r²SCAN+rVV10": -375.0, "r²SCAN": -369.0, "PBEsol": -365.9, "LDA": -386.4, "HSE06": -368.3, "methods_agree_on_the_sign": "yes"}, "the rock salt phase's energy over the wurtzite phase's, in meV per formula unit": {"r²SCAN+rVV10": -711.6, "r²SCAN": -713.0, "PBEsol": -699.3, "LDA": -728.6, "HSE06": -727.7, "methods_agree_on_the_sign": "yes"}, "the zinc blende phase's energy over the wurtzite phase's, in meV per formula unit": {"r²SCAN+rVV10": 43.8, "r²SCAN": 42.5, "PBEsol": 40.5, "LDA": 42.1, "HSE06": 44.2, "methods_agree_on_the_sign": "yes"}, "the wurtzite phase's gap, in eV": {"r²SCAN+rVV10": -0.25, "r²SCAN": -0.24, "PBEsol": -0.22, "LDA": -0.28, "HSE06": -0.39, "methods_agree_on_the_sign": "yes"}, "the wurtzite phase's last filled and first empty levels, in eV": {"HSE06": [0.0, -0.4]}}, "phases": {"wurtzite": {"search": "PET-MAD relaxed 51 starts, of which 51 kept this phase, and r²SCAN+rVV10 refined 2.", "r²SCAN+rVV10": {"a_A": 3.338, "c_A": 5.186, "c_over_a": 1.554, "mean_u": 0.3891, "least_and_most_buckling_of_a_column_A": [0.45, 0.68], "volume_per_cation_site_A3": 25.02, "by_element": {"Ga": {"coordination": 3.9, "bond_A": 1.959, "bader_charge_e": 1.64}, "Mg": {"coordination": 3.9, "bond_A": 2.074, "bader_charge_e": 1.7}, "Hf": {"coordination": 3.9, "bond_A": 2.047, "bader_charge_e": 2.32}, "N": {"coordination": 3.9, "bond_A": 2.006, "bader_charge_e": -1.82}}}, "r²SCAN": {"a_A": 3.342, "c_A": 5.211}, "PBEsol": {"a_A": 3.341, "c_A": 5.196}, "LDA": {"a_A": 3.312, "c_A": 5.141}, "gap_eV": {"r²SCAN+rVV10": 2.12, "r²SCAN": 2.12, "PBEsol": 1.67, "LDA": 1.85, "HSE06": 2.87}}, "layered hexagonal (held flat)": {"r²SCAN+rVV10": {"a_A": 3.497, "c_A": 4.522, "c_over_a": 1.293, "mean_u": 0.5, "least_and_most_buckling_of_a_column_A": [0.0, 0.0], "volume_per_cation_site_A3": 23.95, "by_element": {"Ga": {"coordination": 4.0, "bond_A": 1.999, "bader_charge_e": 1.67}, "Mg": {"coordination": 4.6, "bond_A": 2.134, "bader_charge_e": 1.71}, "Hf": {"coordination": 4.6, "bond_A": 2.095, "bader_charge_e": 2.35}, "N": {"coordination": 4.2, "bond_A": 2.055, "bader_charge_e": -1.85}}}, "r²SCAN": {"a_A": 3.503, "c_A": 4.54}, "PBEsol": {"a_A": 3.503, "c_A": 4.52}, "LDA": {"a_A": 3.472, "c_A": 4.477}, "gap_eV": {"r²SCAN+rVV10": 1.91, "r²SCAN": 1.95, "PBEsol": 1.54, "LDA": 1.49, "HSE06": 2.61}, "last_filled_and_first_empty_levels'_shifts_from_the_wurtzite_phase_eV": {"HSE06": [0.3, 0.04]}}, "rock salt": {"search": "PET-MAD relaxed 51 starts, of which 51 kept this phase, and r²SCAN+rVV10 refined 2.", "r²SCAN+rVV10": {"a_A": 4.348, "volume_per_cation_site_A3": 20.55, "by_element": {"Ga": {"coordination": 5.8, "bond_A": 2.135, "bader_charge_e": 1.7}, "Hf": {"coordination": 5.9, "bond_A": 2.175, "bader_charge_e": 2.42}, "Mg": {"coordination": 5.9, "bond_A": 2.212, "bader_charge_e": 1.72}, "N": {"coordination": 5.8, "bond_A": 2.165, "bader_charge_e": -1.88}}}, "r²SCAN": {"a_A": 4.358}, "PBEsol": {"a_A": 4.352}, "LDA": {"a_A": 4.313}, "gap_eV": {"r²SCAN+rVV10": 2.33, "r²SCAN": 2.36, "PBEsol": 1.87, "LDA": 1.85, "HSE06": 3.0}, "last_filled_and_first_empty_levels'_shifts_from_the_wurtzite_phase_eV": {"HSE06": [-0.14, 0.0]}}, "zinc blende": {"search": "PET-MAD relaxed 51 starts, of which 51 kept this phase, and r²SCAN+rVV10 refined 2.", "r²SCAN+rVV10": {"a_A": 4.652, "volume_per_cation_site_A3": 25.18, "by_element": {"Ga": {"coordination": 3.9, "bond_A": 1.963, "bader_charge_e": 1.61}, "Hf": {"coordination": 4.0, "bond_A": 2.042, "bader_charge_e": 2.29}, "Mg": {"coordination": 3.9, "bond_A": 2.074, "bader_charge_e": 1.69}, "N": {"coordination": 3.9, "bond_A": 2.008, "bader_charge_e": -1.8}}}, "r²SCAN": {"a_A": 4.663}, "PBEsol": {"a_A": 4.658}, "LDA": {"a_A": 4.614}, "gap_eV": {"r²SCAN+rVV10": 1.96, "r²SCAN": 1.99, "PBEsol": 1.54, "LDA": 1.61, "HSE06": 2.66}, "last_filled_and_first_empty_levels'_shifts_from_the_wurtzite_phase_eV": {"HSE06": [-0.13, -0.34]}}}, "r²SCAN+rVV10_structure_of_the_wurtzite_phase": {"cell_A": [[10.013, 0.0, 0.0], [0.0, 11.562, 0.0], [0.0, 0.0, 10.373]], "fractional_positions": {"Ga": "0.9955 0.0046 0.0048; 0.1684 0.2431 0.0023; 0.0000 0.0092 0.5021; 0.1601 0.2488 0.5034; 0.0026 0.1722 0.7524; 0.1670 0.4081 0.7493; 0.9949 0.6655 0.2550; 0.9965 0.4938 0.5121; 0.9962 0.6609 0.7453; 0.3275 0.1683 0.2551; 0.5016 0.4097 0.2549; 0.5005 0.2456 0.5138; 0.5021 0.9277 0.2530; 0.4953 0.9348 0.7547; 0.8369 0.2435 0.9929; 0.6699 0.0017 0.5037; 0.8387 0.2444 0.5098; 0.6678 0.1704 0.7504; 0.8288 0.4116 0.7491; 0.6636 0.4937 0.9942; 0.8396 0.9184 0.2566; 0.6719 0.4931 0.5104; 0.8334 0.7494 0.5015; 0.6780 0.6571 0.7565", "Mg": "0.0070 0.1623 0.2471; 0.1678 0.4076 0.2473; 0.1617 0.9284 0.2486; 0.1700 0.9273 0.7496; 0.3315 0.0076 0.0043; 0.3324 0.0078 0.4922; 0.3310 0.1626 0.7410; 0.5001 0.4174 0.7471; 0.3324 0.4929 0.0040; 0.3231 0.6597 0.7563; 0.6744 0.9989 0.9979; 0.8359 0.7562 0.9993", "Hf": "0.9986 0.4961 0.9872; 0.1542 0.7595 0.9962; 0.1571 0.7554 0.5029; 0.4980 0.2515 0.9874; 0.5045 0.7547 0.9732; 0.3343 0.6700 0.2357; 0.3302 0.4911 0.4919; 0.5059 0.7557 0.5199; 0.6688 0.1614 0.2484; 0.8368 0.4135 0.2513; 0.6696 0.6681 0.2445; 0.8378 0.9190 0.7434", "N": "0.9863 0.9974 0.1893; 0.1740 0.2439 0.1866; 0.9964 0.1693 0.4456; 0.1523 0.4162 0.4466; 0.9967 0.0143 0.6894; 0.1565 0.2532 0.6889; 0.9998 0.1686 0.9420; 0.1641 0.4080 0.9394; 0.9970 0.5063 0.1863; 0.1546 0.7445 0.1984; 0.9885 0.6581 0.4446; 0.1512 0.9187 0.4488; 0.9959 0.4953 0.7014; 0.1528 0.7474 0.6966; 0.9954 0.6641 0.9328; 0.1571 0.9253 0.9513; 0.3441 0.0056 0.2086; 0.5002 0.2517 0.1922; 0.3330 0.1862 0.4433; 0.5146 0.4112 0.4449; 0.3415 0.9927 0.6851; 0.5103 0.2475 0.6969; 0.3280 0.1744 0.9398; 0.5042 0.4217 0.9458; 0.3447 0.4993 0.2147; 0.5059 0.7595 0.1827; 0.3378 0.6724 0.4419; 0.5167 0.9141 0.4423; 0.3221 0.4944 0.6835; 0.5116 0.7473 0.7180; 0.3259 0.6701 0.9637; 0.5032 0.9225 0.9389; 0.6718 0.9917 0.2004; 0.8323 0.2508 0.1850; 0.6706 0.1660 0.4468; 0.8339 0.4128 0.4496; 0.6652 0.0063 0.6919; 0.8332 0.2508 0.6962; 0.6751 0.1691 0.9421; 0.8253 0.4090 0.9425; 0.6646 0.4953 0.1914; 0.8385 0.7512 0.2021; 0.6684 0.6622 0.4451; 0.8338 0.9149 0.4516; 0.6764 0.5016 0.6931; 0.8336 0.7411 0.6894; 0.6756 0.6554 0.9475; 0.8427 0.9203 0.9334"}}, "run_times": ["one phase's search with PET-MAD, and its r²SCAN+rVV10 relaxations in our DFT code, 6 runs (96 atoms): 195 to 382 s each on 8 vCPUs (AMD EPYC, Intel Xeon).", "one route's r²SCAN+rVV10 relaxations and elastic bands in our DFT code, with starts and steps from PET-MAD (96 atoms): 1,125 s on 8 vCPUs (Intel Xeon).", "r²SCAN+rVV10 single points in our DFT code, with a search for lower electronic states and Bader charges (96 atoms): 2,273 s on 16 vCPUs (Intel Xeon).", "the phases, bands and saddle relaxed again in r²SCAN, in our DFT code, with steps from PET-MAD (96 atoms): 1,247 s on 8 vCPUs (Intel Xeon).", "r²SCAN single points in our DFT code, with a search for lower electronic states (96 atoms): 504 s on 16 vCPUs (AMD EPYC).", "the phases, bands and saddle relaxed again in PBEsol, in our DFT code, with steps from PET-MAD (96 atoms): 989 s on 8 vCPUs (Intel Xeon).", "PBEsol single points in our DFT code, with a search for lower electronic states (96 atoms): 95 s on 16 vCPUs (Intel Xeon).", "the phases, bands and saddle relaxed again in LDA, in our DFT code, with steps from PET-MAD (96 atoms): 519 s on 8 vCPUs (AMD EPYC).", "LDA single points in our DFT code, with a search for lower electronic states (96 atoms): 137 s on 16 vCPUs (AMD EPYC).", "HSE06 single points in our DFT code, with a search for lower electronic states (96 atoms): 3,037 s on 16 vCPUs (AMD EPYC)."]}